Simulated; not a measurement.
{"material": "Al0.67Sc0.33N with Y on 8.33% of the cation sites, as a (0001) film at -3% biaxial strain", "wanted": "its permittivity, stiffness and piezoelectric constants", "series": ["Wurtzites with 4 Y on cation sites, in a cell of 48 formula units, as a film at -3% strain: the host changes", "Al0.67Sc0.33N with 4 X on cation sites, in a cell of 48 formula units, as a film at -3% strain: the element X changes", "Al0.67Sc0.33N with 4 Y on cation sites, in a cell of 48 formula units, as a film: the strain changes", "Al0.67Sc0.33N with n Y on cation sites, in a cell of 48 formula units, as a film at -3% strain: the number n changes"], "method": "Plane-wave PAW DFT in our DFT code, at 0 K, in a neutral periodic cell of 48 formula units, Al28Sc16Y4N48, with a smooth cutoff centred at 570 eV (510 in HSE06). Structures were searched with the learned potential PET-MAD, and relaxed on the forces of r²SCAN+rVV10. The cations are in one fixed quasi-random arrangement. The film is a bulk cell with no surfaces, whose plane is held at this strain from the same composition's stress-free wurtzite phase (positive is tensile). Its height is free. Values in r²SCAN, PBEsol and LDA are each relaxed again in that functional, on its own lattice. Gaps are between the last filled and the first empty level on four k-points that include Γ, after a search for lower electronic states, and HSE06's are on the r²SCAN+rVV10 structures. Optical permittivities and Born charges are by perturbation theory, on k-points that our DFT code refines. The ions' harmonic response, the stiffness and the Berry phases are by finite differences on the k-point (¼, ¼, ¼).", "definitions": "Permittivities are relative and at fixed strain, stiffnesses are at fixed field, and piezoelectric constants are the proper ones. All are those of one domain, with no part from moving walls, hopping defects or a change of phase. Axis 3 is c, from a cation to the anion that it bonds along c, and the tensors are averaged about it. d33f = e33/C33 and e31f = e31 − e33·C13/C33 are a clamped film's, kt² = e33²/(e33² + ε₀·ε33·C33), and the sound speed is the longitudinal one at open circuit. Stiffnesses are the slopes of the stress in the strained state, and C13 is that of σ3. The effective polar frequency is that at which one vibration with all the Born charges' strength would give the ions' part of the permittivity. The shifts are means along axis 3, for a field or a strain along it, and linearity is tested only there. Coordinations are Hoppe's effective ones.", "known_errors": ["Mean errors of r²SCAN+rVV10 against measurements at room temperature, with marks that were set beforehand: undoped wurtzites' stiffness, 5% on 15 values (mark 10%); undoped wurtzites' piezoelectric constants, 17% on 6 values (mark 20%); undoped wurtzites' static permittivity, 8% on 5 values (mark 15%); AlScN's stiffness, 5% on 14 values (mark 10%) and 8% on 6 changes with doping (mark 50%); AlScN's piezoelectric constants e, 10% on 11 values (mark 20%) and 22% on 2 changes with doping (mark 50%); AlScN's piezoelectric constants d, 13% on 7 values (mark 30%); d33 in wurtzite alloys other than AlScN, 57% on 4 values (mark 30%), which misses; their gain in d33, 37% on 6 changes with doping (mark 50%); AlN alloys' coupling, 36% on 7 values (mark 30%) and 65% on 2 changes with doping (mark 50%), which misses; AlN alloys' sound speed, 6% on 5 values (mark 7%) and 20% on 3 changes with doping (mark 50%); AlN alloys' static permittivity, 19% on 8 values (mark 20%); wurtzites' optical permittivity, 12% on 11 values (mark 10%) and 37% on 5 changes with doping (mark 50%), which misses.", "For AlN and its alloys alone, the sizes were off by these amounts: static permittivity −35 to +15% (9 values); constants e −13 to +24% (14 values); constants d −22 to +28% (9 values); coupling −4 to +94% (7 values); stiffness −16 to +14% (19 values); optical permittivity −6 to −3% (3 values).", "Most alloys' measured values are films' or resonators', and laboratories differ by up to about half, so that error may not all be the method's. Strained films, GaN's piezoelectric constants and hosts other than AlN, GaN and ZnO weren't checked against measurements.", "Against denser k-meshes, in three alloys, the semilocal permittivities, stiffnesses and e33 moved by 0.2% at most, and the shears' e by under 2%.", "In 8 polar cells VASP, along our DFT code's patterns of shifts, differed on average by 12.6% in the ions' part of ε33, 1.2% in e33 and 0.3% in C33.", "In 12 nitride alloys, the standard deviation between two or three quasi-random arrangements was 0 to 8% in e33, 1 to 12% in d33f and 0 to 5% in ε33."], "phases": {"wurtzite": {"static_permittivity_33": {"r²SCAN+rVV10": 12.37, "r²SCAN": 12.38, "PBEsol": 13.2, "LDA": 13.05}, "static_permittivity_11": {"r²SCAN+rVV10": 9.98, "r²SCAN": 9.98, "PBEsol": 10.55, "LDA": 10.42}, "optical_permittivity_33": {"r²SCAN+rVV10": 5.34, "r²SCAN": 5.32, "PBEsol": 5.85, "LDA": 5.82}, "optical_permittivity_11": {"r²SCAN+rVV10": 5.22, "r²SCAN": 5.19, "PBEsol": 5.69, "LDA": 5.66}, "e33_C_per_m2": {"r²SCAN+rVV10": 1.75, "r²SCAN": 1.66, "PBEsol": 1.86, "LDA": 1.99}, "e31_C_per_m2": {"r²SCAN+rVV10": -0.7, "r²SCAN": -0.69, "PBEsol": -0.7, "LDA": -0.71}, "e15_C_per_m2": {"r²SCAN+rVV10": -0.54, "r²SCAN": -0.52, "PBEsol": -0.53, "LDA": -0.55}, "d33f_pm_per_V": {"r²SCAN+rVV10": 6.77, "r²SCAN": 6.42, "PBEsol": 7.88, "LDA": 8.18}, "e31f_C_per_m2": {"r²SCAN+rVV10": -1.58, "r²SCAN": -1.51, "PBEsol": -1.71, "LDA": -1.82}, "thickness_coupling_kt2_percent": {"r²SCAN+rVV10": 9.7, "r²SCAN": 8.9, "PBEsol": 11.1, "LDA": 12.3}, "C33_GPa": {"r²SCAN+rVV10": 258, "r²SCAN": 259, "PBEsol": 236, "LDA": 243}, "C11_GPa": {"r²SCAN+rVV10": 291, "r²SCAN": 293, "PBEsol": 276, "LDA": 285}, "C12_GPa": {"r²SCAN+rVV10": 162, "r²SCAN": 160, "PBEsol": 156, "LDA": 164}, "C13_GPa": {"r²SCAN+rVV10": 130, "r²SCAN": 128, "PBEsol": 128, "LDA": 136}, "C44_GPa": {"r²SCAN+rVV10": 71, "r²SCAN": 72, "PBEsol": 67, "LDA": 70}, "sound_speed_along_c_km_per_s": {"r²SCAN+rVV10": 8.8, "r²SCAN": 8.8, "PBEsol": 8.48, "LDA": 8.57}, "gap_eV": {"r²SCAN+rVV10": 3.54, "r²SCAN": 3.56, "PBEsol": 3.1, "LDA": 3.08, "HSE06": 4.41}, "lattice_constants_A": {"r²SCAN+rVV10": [3.227, 5.205], "r²SCAN": [3.229, 5.22], "PBEsol": [3.233, 5.19], "LDA": [3.211, 5.137]}, "what_explains_them_in_r²SCAN+rVV10": {"c_over_a": 1.613, "mean_u": 0.3839, "least_and_most_buckling_of_a_column_A": [0.38, 0.74], "volume_per_cation_site_A3": 23.47, "density_g_per_cm3": 3.689, "by_element": {"Al": {"coordination": 4.0, "bond_A": 1.895, "bader_charge_e": 2.49, "born_charge_11_33_e": [2.64, 2.71], "shift_against_N_pm_per_MV_per_cm": 0.23, "shift_against_N_pm_per_percent_of_strain": 0.6}, "Sc": {"coordination": 4.0, "bond_A": 2.064, "bader_charge_e": 1.86, "born_charge_11_33_e": [3.06, 3.2], "shift_against_N_pm_per_MV_per_cm": 0.41, "shift_against_N_pm_per_percent_of_strain": 2.02}, "Y": {"coordination": 4.0, "bond_A": 2.191, "bader_charge_e": 1.94, "born_charge_11_33_e": [3.28, 3.35], "shift_against_N_pm_per_MV_per_cm": 0.39, "shift_against_N_pm_per_percent_of_strain": 2.01}, "N": {"coordination": 3.7, "bond_A": 1.948, "bader_charge_e": -2.24, "born_charge_11_33_e": [-2.83, -2.93]}}, "mean_stress_in_the_plane_GPa": -8.5, "effective_polar_frequency_11_33_per_cm": [597, 507], "ions'_part_of_the_permittivity_33": {"linear": 7.03, "between fields of ±1 MV/cm": 7.01}, "with_the_ions_clamped": {"e33_C_per_m2": -0.69, "C33_GPa": 385}, "ions'_part_of_e33_C_per_m2": {"linear": 2.44, "between strains of ±0.5%": 2.44}}}}, "changes": {"from": "Al0.67Sc0.33N with Y on 8.33% of the cation sites, as a (0001) film at 0% biaxial strain", "the wurtzite phase's static permittivity along c": {"r²SCAN+rVV10": -1.57, "r²SCAN": -1.56, "PBEsol": -1.87, "LDA": -1.82, "methods_agree_on_the_sign": "yes"}, "the wurtzite phase's e33, in C/m²": {"r²SCAN+rVV10": -0.85, "r²SCAN": -0.85, "PBEsol": -0.94, "LDA": -0.95, "methods_agree_on_the_sign": "yes"}, "the wurtzite phase's d33 with its plane clamped, in pm/V": {"r²SCAN+rVV10": -6.57, "r²SCAN": -6.31, "PBEsol": -8.4, "LDA": -8.55, "methods_agree_on_the_sign": "yes"}, "the wurtzite phase's thickness coupling kt², in %": {"r²SCAN+rVV10": -12.2, "r²SCAN": -11.6, "PBEsol": -14.3, "LDA": -14.9, "methods_agree_on_the_sign": "yes"}, "the wurtzite phase's C33, in GPa": {"r²SCAN+rVV10": 63, "r²SCAN": 62, "PBEsol": 64, "LDA": 67, "methods_agree_on_the_sign": "yes"}}, "r²SCAN+rVV10_structure_of_the_wurtzite_phase": {"cell_A": [[9.68, 0.0, 0.0], [0.0, 11.178, 0.0], [0.0, 0.0, 10.41]], "fractional_positions": {"Al": "0.9975 0.0087 0.9986; 0.1625 0.2387 0.0104; 0.9961 0.1566 0.2500; 0.9947 0.0013 0.4985; 0.1563 0.2470 0.4971; 0.9981 0.1507 0.7482; 0.1612 0.9278 0.2510; 0.9989 0.4998 0.5112; 0.9955 0.6719 0.7504; 0.1624 0.9207 0.7509; 0.3355 0.1691 0.2612; 0.5070 0.4094 0.2647; 0.5099 0.2464 0.4966; 0.3348 0.4944 0.0213; 0.4988 0.7600 0.9969; 0.5085 0.9240 0.2556; 0.5104 0.7554 0.5019; 0.4999 0.9152 0.7410; 0.8348 0.2397 0.0012; 0.6667 0.1628 0.2549; 0.6724 0.9978 0.5004; 0.8340 0.2354 0.5024; 0.6713 0.1533 0.7437; 0.8291 0.9270 0.2536; 0.6706 0.5060 0.5081; 0.8334 0.7546 0.5131; 0.6690 0.6829 0.7423; 0.8365 0.9221 0.7435", "Sc": "0.1643 0.4028 0.2413; 0.9945 0.4942 0.0068; 0.1650 0.7560 0.9784; 0.1693 0.7562 0.5183; 0.3255 0.9993 0.0123; 0.4956 0.2497 0.0005; 0.3347 0.9987 0.4774; 0.3329 0.1540 0.7368; 0.5009 0.4136 0.7317; 0.3398 0.6801 0.2322; 0.3344 0.5015 0.4786; 0.3506 0.6680 0.7582; 0.6638 0.0002 0.9937; 0.8267 0.4037 0.2672; 0.8303 0.7654 0.9880; 0.6620 0.6764 0.2586", "Y": "0.1753 0.4090 0.7648; 0.0000 0.6814 0.2582; 0.8323 0.4030 0.7336; 0.6563 0.5079 0.9946", "N": "0.9951 0.9994 0.1860; 0.1651 0.2226 0.1917; 0.9958 0.1623 0.4335; 0.1482 0.4096 0.4459; 0.0019 0.9930 0.6820; 0.1502 0.2310 0.6772; 0.0007 0.1687 0.9372; 0.1761 0.4055 0.9879; 0.9894 0.4955 0.2015; 0.1743 0.7777 0.1758; 0.9921 0.6645 0.4698; 0.1466 0.9205 0.4304; 0.0074 0.5160 0.6923; 0.1636 0.7549 0.7233; 0.9914 0.6626 0.9333; 0.1526 0.9345 0.9303; 0.3377 0.0044 0.2239; 0.5019 0.2479 0.2066; 0.3332 0.1847 0.4440; 0.5207 0.4100 0.4485; 0.3303 0.9793 0.6798; 0.5168 0.2352 0.6781; 0.3201 0.1675 0.9384; 0.4716 0.4158 0.9288; 0.3492 0.4921 0.2072; 0.5066 0.7751 0.1755; 0.3468 0.6843 0.4365; 0.5215 0.9118 0.4355; 0.3375 0.5076 0.6724; 0.5128 0.7606 0.6802; 0.3469 0.6552 0.9666; 0.4867 0.9128 0.9237; 0.6657 0.0059 0.1975; 0.8320 0.2312 0.1868; 0.6700 0.1611 0.4384; 0.8325 0.4096 0.4770; 0.6658 0.9932 0.6873; 0.8360 0.2118 0.6793; 0.6728 0.1710 0.9268; 0.8332 0.3966 0.9476; 0.6580 0.4976 0.2085; 0.8201 0.7730 0.1863; 0.6740 0.6693 0.4578; 0.8346 0.9167 0.4419; 0.6608 0.5232 0.6915; 0.8362 0.7591 0.6964; 0.6530 0.6919 0.9225; 0.8446 0.9364 0.9237"}}, "run_times": ["one phase's search with PET-MAD, and its r²SCAN+rVV10 relaxations in our DFT code, 2 runs (96 atoms): 153 to 218 s each on 8 vCPUs (AMD EPYC).", "one phase's r²SCAN+rVV10 relaxations in our DFT code as a clamped film, with starts and steps from PET-MAD (96 atoms): 142 s on 8 vCPUs (AMD EPYC).", "r²SCAN+rVV10 relaxations and responses to fields and strains, for 1 phase, in our DFT code (96 atoms): 1,283 s on 16 vCPUs (AMD EPYC).", "the phases relaxed again in r²SCAN, in our DFT code, with steps from PET-MAD (96 atoms): 83 s on 8 vCPUs (AMD EPYC).", "r²SCAN relaxations and responses to fields and strains, for 1 phase, in our DFT code (96 atoms): 690 s on 16 vCPUs (Intel Xeon).", "the phases relaxed again in PBEsol, in our DFT code, with steps from PET-MAD (96 atoms): 132 s on 8 vCPUs (AMD EPYC 9755).", "PBEsol relaxations and responses to fields and strains, for 1 phase, in our DFT code (96 atoms): 335 s on 16 vCPUs (AMD EPYC).", "the phases relaxed again in LDA, in our DFT code, with steps from PET-MAD (96 atoms): 94 s on 8 vCPUs (Intel Xeon).", "LDA relaxations and responses to fields and strains, for 1 phase, in our DFT code (96 atoms): 504 s on 16 vCPUs (Intel Xeon Platinum 8488C).", "HSE06 single points in our DFT code, with a search for lower electronic states (96 atoms): 192 s on 16 vCPUs (Intel Xeon)."]}